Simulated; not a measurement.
{"formula": "C6H14N2", "space_group": "P2_1/c", "property": "effective masses", "method": {"name": "r²SCAN+rVV10 without spin–orbit coupling or phonons, as the bare bands' conductivity masses, averaged over each edge's carriers at 300 K", "program": "The DFT code and BoltzTraP2 26.3.1", "known_error": "We have no test on crystals of molecules, whose masses depend strongly on the functional, and whose real carriers often hop as small polarons."}, "notes": ["A carrier's mass is the harmonic mean over directions.", "The distance to the next band is the least at one k-point, among the states within 0.1 eV of the edge.", "Values are capped at 50 mₑ. A heavier mass is only rough, and the interpolation's noise can make it far too light.", "Coordinates of k are in the reciprocal axes of the conventional cell.", "The remaining notes are on the crystal's structure and ground state.", "In a crystal of molecules, the gap in r²SCAN+rVV10 was typically 35 to 45% narrower than by G₀W₀ in our tests."], "caution": "Some of these results are doubtful; see the notes after them.", "values": {"electron_mass_mₑ": 1.3, "electron_masses_by_direction_mₑ": {"at 14° from the normal to the ab plane": 0.83, "along b": 1.5, "at 14° from a": 1.9}, "electron_density_of_states_mass_mₑ": 2.1, "effective_density_of_conduction_states_at_300_K_per_cm3": 7.7e+19, "conduction_bottom_at": "near k = (0.1, 0, 0.4)", "distance_to_the_next_conduction_band_eV": 0.0, "hole_mass_mₑ": 2.6, "hole_masses_by_direction_mₑ": {"at 18° from [10−1]": 1.0, "at 15° from [101]": 5.6, "along b": "over 50"}, "hole_density_of_states_mass_mₑ": 6.6, "effective_density_of_valence_states_at_300_K_per_cm3": 4.2e+20, "valence_top_at": "zone-boundary point k = (0, 0, 0.5)", "distance_to_the_next_valence_band_eV": 0.0}, "structure": {"cell": {"a": 5.717, "b": 10.753, "c": 5.405, "beta": 98.48}, "sites": [["C", "4e", 0.0583, 0.1143, 0.3981], ["C", "4e", 0.2129, 0.0543, 0.6171], ["C", "4e", 0.3314, 0.6372, 0.3233], ["H", "4e", 0.0743, 0.2156, 0.4112], ["H", "4e", 0.1201, 0.0852, 0.2221], ["H", "4e", 0.1619, 0.0907, 0.7933], ["H", "4e", 0.2808, 0.603, 0.5011], ["H", "4e", 0.3086, 0.7381, 0.3186], ["H", "4e", 0.3985, 0.0788, 0.6146], ["H", "4e", 0.5178, 0.615, 0.3235], ["N", "4e", 0.1891, 0.5806, 0.1077]], "relaxed_in": "r²SCAN+rVV10", "starting_structure": "a measured one from the Crystallography Open Database"}, "ground_state": {"method": "r²SCAN+rVV10", "program": "dft", "energy_above_hull_meV_per_atom": 122, "magnetic_order": "none"}, "notes_on_the_results": {"notes": ["Holes, whose edge lies at the zone-boundary point k = (0, 0, 0.5): 1.03 mₑ at 18° from [10−1], 5.64 at 15° from [101] and 80 along b, with a harmonic mean of 2.59. Their density-of-states mass, with all bands and valleys, is 6.59 mₑ. Two bands meet at the edge, to within 5 meV.", "HSE06 puts the valence top at zone-boundary point k = (0, 0.5, 0.5), so the holes' masses may differ from these.", "The remaining notes are on the crystal's structure and ground state.", "Its volume ends 9% smaller and its cell's c ends 6% shorter than in the measured structure from which it began. The calculation leaves out thermal and zero-point expansion.", "Learned potentials relaxed some other structures of this formula and put them higher, and DFT didn't calculate them, so one may still be lower."]}, "run_times": {"this_property": ["r²SCAN+rVV10 single point with band energies, 7 runs (44 atoms, 32 k-points): from 7 s (bands at 2 k-points) to 19 s (bands at 320 k-points) on 16 vCPUs (AMD EPYC), summing to 91 s.", "BoltzTraP2, band interpolation and Boltzmann transport (44 atoms, 6 bands, 806 irreducible k-points): 28 s on 4 vCPUs (AMD EPYC).", "Together these used 26 vCPU-minutes."]}}